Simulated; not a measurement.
{"formula": "Al4SnSe7", "space_group": "Pmn2_1", "property": "effective masses", "method": {"name": "r²SCAN+rVV10 without spin–orbit coupling or phonons, as the bare bands' conductivity masses, averaged over each edge's carriers at 300 K", "program": "The DFT code and BoltzTraP2 26.3.1", "known_error": "In our tests against HSE06 with spin–orbit coupling, r²SCAN's mean masses were 8% off for the electrons of 12 semiconductors and 13% off for the holes of nine, which were mostly too light."}, "notes": ["A carrier's mass is the harmonic mean over directions.", "The distance to the next band is the least at one k-point, among the states within 0.1 eV of the edge.", "Spin–orbit coupling on its heavy atoms can change the masses markedly.", "Coordinates of k are in the reciprocal axes of the conventional cell.", "The remaining notes are on the crystal's structure and ground state.", "The crystal lies 19 meV per atom above another structure of this formula, one built by analogy with a form of Ga₄SnSe₇, in space group Pc.", "The gap in r²SCAN+rVV10 is typically 20 to 30% too narrow, by our tests."], "values": {"electron_mass_mₑ": 0.79, "electron_masses_by_direction_mₑ": {"along c": 0.3, "along b": 2.7, "along a": 9.1}, "electron_density_of_states_mass_mₑ": 2.2, "effective_density_of_conduction_states_at_300_K_per_cm3": 8.1e+19, "conduction_bottom_at": "zone-boundary point k = (0, 0.5, 0.5)", "distance_to_the_next_conduction_band_eV": 0.0, "hole_mass_mₑ": 2.5, "hole_masses_by_direction_mₑ": {"along a": 1.8, "along c": 1.9, "along b": 9.0}, "hole_density_of_states_mass_mₑ": 4.8, "effective_density_of_valence_states_at_300_K_per_cm3": 2.7e+20, "valence_top_at": "zone-boundary point k = (0, 0.5, 0)", "distance_to_the_next_valence_band_eV": 0.0}, "structure": {"cell": {"a": 15.427, "b": 6.623, "c": 6.251}, "sites": [["Al", "4b", 0.1236, 0.1591, 0], ["Al", "4b", 0.2464, 0.6798, 0.0075], ["Sn", "2a", 0, 0.4758, 0.5405], ["Se", "2a", 0, 0.3591, 0.1001], ["Se", "4b", 0.1187, 0.1688, 0.6123], ["Se", "4b", 0.1191, 0.8287, 0.1267], ["Se", "4b", 0.2452, 0.6709, 0.6176]], "relaxed_in": "r²SCAN+rVV10", "starting_structure": "a calculated one from the Alexandria database"}, "ground_state": {"method": "r²SCAN+rVV10", "program": "dft", "energy_above_hull_meV_per_atom": 19, "magnetic_order": "none"}, "notes_on_the_results": {"notes": ["Two bands meet at the conduction bottom, to within 5 meV."]}, "run_times": {"this_property": ["r²SCAN+rVV10 single point with band energies, 6 runs (24 atoms, 18 k-points): from 15 s (bands at 24 k-points) to 5.4 min (bands at 320 k-points) on 16 vCPUs, summing to 18 min.", "r²SCAN+rVV10 single point with band energies (24 atoms, 18 k-points, bands at 2 k-points): 57 s on 4 vCPUs (Intel Xeon).", "BoltzTraP2, band interpolation and Boltzmann transport (24 atoms, 10 bands, 631 irreducible k-points): 11 s on 4 vCPUs (Intel Xeon).", "Together these used 4.9 vCPU-hours."]}}